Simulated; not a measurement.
{"material": "amorphous Ge₀.₆Al₀.₄O₁.₁N₀.₄₇ on 4H-SiC", "family": "amorphous insulators on GaN and silicon carbide", "design": {"channel": "4H-SiC", "host": "Ge", "guest": "Al", "share": 0.4, "nitrogen": 0.3}, "what": "one cell of amorphous Ge₀.₆Al₀.₄O₁.₁N₀.₄₇", "formula": "Al19Ge29N23O52", "method": "Quenched from the melt with the learned potential PET-MAD, which also gave the vibrations, and relaxed with its cell in r²SCAN (our DFT code). The gap with vibrations is from one snapshot, so its difference from the gap at rest is noisy. A gap is at Γ. It passes over one filled level for every 20 anions, and up to as many empty ones that are spread over fewer than ten atoms. The optical permittivity is from r²SCAN in VASP.", "check_against_measurements": {"summary": "Barriers for holes were compared with 18 photoemission values from three groups, mostly of simple oxides on GaN. A change of insulator within one group's values was 0.63 eV off, against 1.03 eV for predicting no change, but among the metal oxides alone it was hardly better than predicting no change. Barriers for electrons failed the same check (1.6 eV off, no better than no change), and oxynitrides, the interface's own dipole and the other properties are unchecked.", "properties": {"barrier for holes": {"bar": "missed, with an error in a change of 0.63 eV, where 0.5 was allowed and predicting no change gives 1.03", "least_change_taken_as_resolved": "0.65 eV"}}, "failed": {"barrier for electrons": "an error in a change of 1.63 eV, against a bar of 0.50 and 1.60 for predicting no change"}}, "known_limit": "Against 12 measured cases on GaN and SiC, ten of this method's conduction edges were within about 0.8 eV, as often high as low. MgO's was about 3 eV too low, and that of an oxide of Al and Ti 1.5 eV too high. So a change in the barrier for electrons between insulators was no better than predicting none.", "caveats": ["By our own rule, a cell is partly crystallised if its cations' strongest Bragg peak is over half a perfect crystal's. Glassy ones have 0.15 to 0.4 of it, and some lie between.", "The hybrid's gaps of these glasses can miss those of real films by about 2 eV either way. Silica's is 9.9 eV against a measured 8.9 (Afanas'ev and Stesmans, 2000), and MgO's barriers on GaN are 2.3 eV for holes and 0.1 for electrons, against a measured 1.2 and 2.8 (Supardan and colleagues, 2019)."], "quench_ps": 14.1, "partly_crystallised": false, "density_g_cm3": 3.345, "optical_permittivity_zz": 2.925, "gap_ev": {"r2scan": 2.532, "hse06": 3.535, "dielectric_dependent_pbe0": 5.12, "dielectric_dependent_pbe0_with_vibrations": 4.87}, "cations": {"Al": {"anions_around": 4.316, "median_bond_angstrom": 1.801}, "Ge": {"anions_around": 3.966, "median_bond_angstrom": 1.815}}, "largest_force_left_ev_angstrom": 0.039, "structure_from_learned_potential": {"lattice_angstrom": [[12.336, 0.0, 0.0], [0.0, 12.336, 0.0], [0.0, 0.0, 12.336]], "sites_fractional": [["O", 0.4735, 0.0929, 0.2758], ["Ge", 0.939, 0.3926, 0.5972], ["O", 0.9386, 0.4432, 0.458], ["Ge", 0.4534, 0.3815, 0.4788], ["Ge", 0.4742, 0.9857, 0.4596], ["Ge", 0.2297, 0.2661, 0.4875], ["Al", 0.6046, 0.3151, 0.8178], ["O", 0.8839, 0.656, 0.5097], ["N", 0.0995, 0.2845, 0.8307], ["O", 0.2082, 0.7024, 0.7418], ["Ge", 0.5944, 0.58, 0.5572], ["Ge", 0.8255, 0.3448, 0.9188], ["Ge", 0.22, 0.006, 0.4954], ["Ge", 0.1172, 0.6159, 0.2488], ["O", 0.0137, 0.3628, 0.2484], ["O", 0.4604, 0.9181, 0.5827], ["Al", 0.2185, 0.4996, 0.0642], ["O", 0.0326, 0.0857, 0.7096], ["Al", 0.9301, 0.8219, 0.8003], ["O", 0.4486, 0.7824, 0.9833], ["O", 0.3626, 0.9924, 0.0048], ["Ge", 0.1046, 0.894, 0.9612], ["Al", 0.614, 0.1846, 0.3861], ["O", 0.5808, 0.0805, 0.4795], ["Al", 0.8097, 0.5162, 0.4579], ["Ge", 0.4779, 0.9433, 0.2393], ["Al", 0.9845, 0.2135, 0.7658], ["Ge", 0.9642, 0.5522, 0.8082], ["O", 0.8972, 0.3747, 0.0427], ["N", 0.6932, 0.8421, 0.5632], ["O", 0.1249, 0.3587, 0.4797], ["O", 0.525, 0.8184, 0.7359], ["Al", 0.1812, 0.6573, 0.8719], ["O", 0.9489, 0.835, 0.3769], ["O", 0.4597, 0.2979, 0.8046], ["N", 0.3564, 0.3078, 0.5692], ["O", 0.4986, 0.5662, 0.0373], ["Al", 0.4019, 0.6519, 0.9695], ["O", 0.2042, 0.9271, 0.6202], ["N", 0.337, 0.4777, 0.1697], ["N", 0.2969, 0.2784, 0.3523], ["O", 0.0405, 0.8527, 0.7116], ["Ge", 0.9943, 0.7167, 0.4388], ["Ge", 0.5531, 0.8069, 0.5963], ["Ge", 0.021, 0.9633, 0.3677], ["Ge", 0.6489, 0.3657, 0.2899], ["N", 0.2436, 0.11, 0.1967], ["Ge", 0.0117, 0.329, 0.1137], ["O", 0.3249, 0.7445, 0.3934], ["O", 0.4669, 0.6353, 0.8431], ["N", 0.1626, 0.1414, 0.5278], ["O", 0.6579, 0.6849, 0.9113], ["O", 0.6898, 0.3041, 0.9311], ["O", 0.6224, 0.0253, 0.6963], ["Ge", 0.5841, 0.5666, 0.8931], ["O", 0.8099, 0.88, 0.7604], ["Ge", 0.086, 0.086, 0.166], ["Al", 0.3043, 0.054, 0.8858], ["Ge", 0.3342, 0.1368, 0.3081], ["O", 0.6793, 0.2307, 0.2682], ["N", 0.0223, 0.4718, 0.6882], ["O", 0.2781, 0.5887, 0.9673], ["N", 0.7926, 0.4409, 0.6053], ["O", 0.1797, 0.9801, 0.8551], ["O", 0.2707, 0.425, 0.7579], ["Al", 0.5106, 0.9666, 0.7637], ["O", 0.5594, 0.9402, 0.1275], ["O", 0.105, 0.7203, 0.5225], ["N", 0.3433, 0.8915, 0.2101], ["N", 0.0934, 0.5341, 0.8783], ["O", 0.6943, 0.2358, 0.4976], ["O", 0.3953, 0.0407, 0.7834], ["Ge", 0.7457, 0.9442, 0.6571], ["O", 0.7959, 0.0643, 0.6048], ["N", 0.9538, 0.2516, 0.6215], ["N", 0.991, 0.0637, 0.2691], ["Ge", 0.3686, 0.3387, 0.7118], ["Al", 0.4859, 0.917, 0.0118], ["O", 0.5789, 0.44, 0.1943], ["O", 0.4991, 0.6498, 0.2645], ["Al", 0.6715, 0.1344, 0.6055], ["O", 0.1596, 0.7454, 0.2429], ["O", 0.9794, 0.0159, 0.4988], ["N", 0.0499, 0.1929, 0.0654], ["O", 0.5284, 0.3064, 0.379], ["O", 0.6992, 0.6144, 0.4579], ["Al", 0.7601, 0.7099, 0.5578], ["Al", 0.146, 0.7776, 0.6435], ["O", 0.1742, 0.4966, 0.3262], ["Ge", 0.4754, 0.5358, 0.1789], ["Al", 0.6786, 0.3462, 0.583], ["Al", 0.0525, 0.4211, 0.3722], ["Al", 0.5525, 0.7741, 0.8694], ["N", 0.8385, 0.4807, 0.8454], ["N", 0.5181, 0.8768, 0.3647], ["N", 0.5019, 0.6896, 0.521], ["Ge", 0.2988, 0.4222, 0.3005], ["Al", 0.1149, 0.9725, 0.7275], ["O", 0.8779, 0.2337, 0.8511], ["N", 0.3479, 0.0597, 0.441], ["Ge", 0.2747, 0.9849, 0.1234], ["N", 0.136, 0.9681, 0.0816], ["N", 0.6164, 0.4628, 0.7999], ["O", 0.9732, 0.8899, 0.9171], ["O", 0.9207, 0.6822, 0.7832], ["O", 0.5625, 0.923, 0.894], ["Al", 0.2479, 0.8295, 0.3125], ["Ge", 0.1264, 0.4214, 0.7853], ["O", 0.27, 0.1791, 0.9406], ["O", 0.1647, 0.769, 0.9568], ["O", 0.0053, 0.6096, 0.3386], ["Ge", 0.4624, 0.7318, 0.3804], ["O", 0.389, 0.4794, 0.3978], ["O", 0.1536, 0.3698, 0.0461], ["Ge", 0.1495, 0.244, 0.963], ["Ge", 0.742, 0.5144, 0.7354], ["Ge", 0.0169, 0.1339, 0.5648], ["O", 0.744, 0.4342, 0.3615], ["N", 0.5588, 0.4383, 0.5615], ["O", 0.6497, 0.2554, 0.6933], ["O", 0.1057, 0.5595, 0.124], ["N", 0.685, 0.6334, 0.6669], ["N", 0.1638, 0.9276, 0.3876]]}, "structure_after_r2scan": {"lattice_angstrom": [[12.576, -0.104, -0.206], [-0.104, 12.218, -0.104], [-0.206, -0.104, 12.195]], "sites_fractional": [["O", 0.4718, 0.0948, 0.2921], ["Ge", 0.9351, 0.3909, 0.5924], ["O", 0.933, 0.4443, 0.4544], ["Ge", 0.4488, 0.3811, 0.4809], ["Ge", 0.4646, 0.9839, 0.4729], ["Ge", 0.2216, 0.2754, 0.4891], ["Al", 0.609, 0.3167, 0.8168], ["O", 0.8779, 0.6579, 0.4978], ["N", 0.0982, 0.2808, 0.8275], ["O", 0.2114, 0.7009, 0.7368], ["Ge", 0.5948, 0.5785, 0.5589], ["Ge", 0.8307, 0.3438, 0.9157], ["Ge", 0.2158, 0.0109, 0.4968], ["Ge", 0.1209, 0.6144, 0.2459], ["O", 0.0224, 0.3658, 0.2469], ["O", 0.46, 0.9149, 0.5963], ["Al", 0.2206, 0.5024, 0.0576], ["O", 0.0302, 0.0834, 0.7038], ["Al", 0.9344, 0.8194, 0.7952], ["O", 0.4541, 0.7847, 0.986], ["O", 0.3635, 0.9939, 0.0089], ["Ge", 0.1099, 0.8929, 0.9582], ["Al", 0.5937, 0.1751, 0.3811], ["O", 0.5709, 0.0795, 0.489], ["Al", 0.8038, 0.5136, 0.4555], ["Ge", 0.4743, 0.9412, 0.2496], ["Al", 0.9813, 0.2113, 0.7604], ["Ge", 0.969, 0.5499, 0.8085], ["O", 0.9073, 0.3748, 0.0394], ["N", 0.69, 0.8421, 0.5622], ["O", 0.1202, 0.3684, 0.4807], ["O", 0.5388, 0.8189, 0.7432], ["Al", 0.1877, 0.6576, 0.8678], ["O", 0.9505, 0.8283, 0.3616], ["O", 0.4655, 0.3036, 0.8065], ["N", 0.3506, 0.3153, 0.5722], ["O", 0.4999, 0.5663, 0.0394], ["Al", 0.4086, 0.6515, 0.9671], ["O", 0.201, 0.9298, 0.6201], ["N", 0.334, 0.4791, 0.1684], ["N", 0.2914, 0.2828, 0.3566], ["O", 0.0434, 0.8488, 0.7091], ["Ge", 0.9908, 0.7127, 0.4311], ["Ge", 0.5556, 0.8054, 0.6013], ["Ge", 0.0214, 0.9592, 0.3586], ["Ge", 0.6372, 0.3581, 0.2911], ["N", 0.2475, 0.1114, 0.1993], ["Ge", 0.0207, 0.3299, 0.1107], ["O", 0.3198, 0.7408, 0.3949], ["O", 0.4742, 0.6352, 0.843], ["N", 0.1573, 0.1464, 0.5256], ["O", 0.6616, 0.6895, 0.9226], ["O", 0.6974, 0.304, 0.9299], ["O", 0.6278, 0.0255, 0.7019], ["Ge", 0.59, 0.5691, 0.8951], ["O", 0.8189, 0.8821, 0.7555], ["Ge", 0.09, 0.0852, 0.1636], ["Al", 0.3085, 0.0546, 0.8861], ["Ge", 0.3327, 0.1405, 0.3172], ["O", 0.6589, 0.2222, 0.2641], ["N", 0.0211, 0.4688, 0.6877], ["O", 0.2842, 0.5916, 0.9643], ["N", 0.7923, 0.44, 0.6029], ["O", 0.1823, 0.9819, 0.8535], ["O", 0.2701, 0.4204, 0.7694], ["Al", 0.5163, 0.9686, 0.7678], ["O", 0.5546, 0.9456, 0.14], ["O", 0.1, 0.718, 0.5182], ["N", 0.341, 0.8911, 0.2154], ["N", 0.0992, 0.5347, 0.8781], ["O", 0.6853, 0.2328, 0.4912], ["O", 0.4019, 0.0394, 0.7894], ["Ge", 0.746, 0.9466, 0.6571], ["O", 0.7918, 0.0663, 0.6005], ["N", 0.9516, 0.2489, 0.6144], ["N", 0.9929, 0.0598, 0.2598], ["Ge", 0.3689, 0.3427, 0.7171], ["Al", 0.4863, 0.9227, 0.0174], ["O", 0.5699, 0.4368, 0.1966], ["O", 0.4938, 0.6518, 0.2667], ["Al", 0.6687, 0.1338, 0.6028], ["O", 0.1523, 0.7485, 0.243], ["O", 0.978, 0.0106, 0.4905], ["N", 0.0568, 0.1917, 0.063], ["O", 0.5171, 0.3031, 0.3796], ["O", 0.6936, 0.6102, 0.4566], ["Al", 0.7584, 0.7108, 0.5528], ["Al", 0.147, 0.7772, 0.6402], ["O", 0.1789, 0.5022, 0.3281], ["Ge", 0.4715, 0.5345, 0.1793], ["Al", 0.677, 0.3447, 0.5783], ["Al", 0.0496, 0.4366, 0.3726], ["Al", 0.5596, 0.7793, 0.8795], ["N", 0.8451, 0.48, 0.8448], ["N", 0.5089, 0.8751, 0.377], ["N", 0.5004, 0.6861, 0.5258], ["Ge", 0.2972, 0.4257, 0.3001], ["Al", 0.1131, 0.9733, 0.7255], ["O", 0.8782, 0.2317, 0.8448], ["N", 0.3441, 0.0622, 0.4511], ["Ge", 0.2772, 0.9853, 0.1257], ["N", 0.141, 0.9673, 0.081], ["N", 0.6238, 0.466, 0.8006], ["O", 0.9795, 0.8868, 0.9153], ["O", 0.9222, 0.6784, 0.7787], ["O", 0.5655, 0.93, 0.9041], ["Al", 0.2454, 0.8298, 0.3148], ["Ge", 0.1264, 0.4185, 0.7839], ["O", 0.2728, 0.1815, 0.9386], ["O", 0.1735, 0.7707, 0.9537], ["O", 0.0104, 0.5981, 0.3349], ["Ge", 0.455, 0.7277, 0.3859], ["O", 0.3905, 0.483, 0.3995], ["O", 0.1573, 0.3698, 0.0424], ["Ge", 0.1524, 0.241, 0.9604], ["Ge", 0.7475, 0.5169, 0.7359], ["Ge", 0.014, 0.1323, 0.5577], ["O", 0.7381, 0.4268, 0.359], ["N", 0.5593, 0.4361, 0.5624], ["O", 0.6499, 0.2562, 0.691], ["O", 0.1103, 0.5596, 0.1176], ["N", 0.6916, 0.6353, 0.6668], ["N", 0.162, 0.9286, 0.3862]]}, "run_times": ["r²SCAN and HSE06 on the channel's crystal in our DFT code (8 atoms): 8 s on 16 vCPUs (Intel Xeon).", "melt, quench and vibrations of the glass with PET-MAD, 6 runs (123 atoms): 1,290 to 2,899 s each on 4 vCPUs (AMD EPYC, Intel Xeon).", "r²SCAN relaxation of the glass in our DFT code, 6 runs (123 atoms): 88 to 394 s each on 16 vCPUs (AMD EPYC, Intel Xeon).", "levels of the glass in our DFT code, once with HSE06 and twice with dielectric-dependent PBE0, 6 runs (123 atoms): 463 to 954 s each on 16 vCPUs (AMD EPYC, Intel Xeon).", "melt and quench of the insulator on the channel with PET-MAD, 10 runs (294 atoms): 777 to 1,402 s each on 16 vCPUs (AMD EPYC, Intel Xeon).", "r²SCAN relaxation of the stack in our DFT code, 10 runs (390 atoms): 213 to 458 s each on 16 vCPUs (AMD EPYC, Intel Xeon)."]}